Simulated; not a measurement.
{"formula": "SrBiO3", "space_group": "C2/m", "property": "infrared spectrum", "method": {"name": "r²SCAN, from the harmonic vibrations at Γ and the Born charges", "program": "dft", "known_error": "In our tests of r²SCAN on 200 measured infrared and Raman lines of 41 crystals, half of the frequencies were within 1.6% and nine in ten within 7%, soft ones worst, but no intensity was compared with a measurement."}, "notes": ["By symmetry, the optical modes are 7Ag + 5Bg, seen in Raman spectra alone; and 6Au + 9Bu, seen in infrared spectra alone.", "Only a few kinds of bond are examined in naming a mode's motion, so it may also stretch others.", "The lines are at their harmonic, transverse frequencies. Stability away from Γ wasn't calculated. Intensities are areas, averaged over directions and for a mole of the formula as it's written. A relative one has the largest as 100, and is null where symmetry forbids the line. Brackets give the direction of the field that is absorbed. Only the main shares of the kinetic energy are given.", "The values leave out spin–orbit coupling."], "caution": "Some of these results are doubtful; see the notes after them.", "values": {"infrared_active_lines": 15, "strongest_line_cm-1": 436, "its_intensity_km_per_mol": 886, "total_intensity_km_per_mol": 5136, "highest_polar_longitudinal_frequency_cm-1": 562, "lines": [{"frequency_cm-1": 37, "symmetry": "Au (∥ b)", "relative_intensity": 26, "raman_active": false, "kinetic_energy": "O 54%, Sr 40%"}, {"frequency_cm-1": 67, "symmetry": "Bg", "relative_intensity": null, "raman_active": true, "kinetic_energy": "Sr 65%, O 35%"}, {"frequency_cm-1": 116, "symmetry": "Bu (⊥ b)", "relative_intensity": 5, "raman_active": false, "kinetic_energy": "Bi 61%, Sr 35%"}, {"frequency_cm-1": 121, "symmetry": "Bg", "relative_intensity": null, "raman_active": true, "kinetic_energy": "O 99%"}, {"frequency_cm-1": 132, "symmetry": "Ag", "relative_intensity": null, "raman_active": true, "kinetic_energy": "Sr 100%"}, {"frequency_cm-1": 135, "symmetry": "Bu (⊥ b)", "relative_intensity": 18, "raman_active": false, "kinetic_energy": "Bi 65%, Sr 24%"}, {"frequency_cm-1": 140, "symmetry": "Au (∥ b)", "relative_intensity": 11, "raman_active": false, "kinetic_energy": "Bi 63%, Sr 19%, O 18%"}, {"frequency_cm-1": 144, "symmetry": "Bu (⊥ b)", "relative_intensity": 20, "raman_active": false, "kinetic_energy": "Sr 51%, Bi 36%"}, {"frequency_cm-1": 149, "symmetry": "Ag", "relative_intensity": null, "raman_active": true, "kinetic_energy": "Sr 98%"}, {"frequency_cm-1": 162, "symmetry": "Bu (⊥ b)", "relative_intensity": 22, "raman_active": false, "kinetic_energy": "Bi 54%, Sr 35%"}, {"frequency_cm-1": 169, "symmetry": "Bg", "relative_intensity": null, "raman_active": true, "kinetic_energy": "O 67%, Sr 33%"}, {"frequency_cm-1": 186, "symmetry": "Au (∥ b)", "relative_intensity": 0, "raman_active": false, "kinetic_energy": "Bi 44%, O 41%"}, {"frequency_cm-1": 208, "symmetry": "Au (∥ b)", "relative_intensity": 21, "raman_active": false, "kinetic_energy": "O 98%"}, {"frequency_cm-1": 247, "symmetry": "Au (∥ b)", "relative_intensity": 34, "raman_active": false, "kinetic_energy": "O 79%, Bi 21%"}, {"frequency_cm-1": 249, "symmetry": "Bu (⊥ b)", "relative_intensity": 62, "raman_active": false, "kinetic_energy": "O 65%, Bi 35%"}, {"frequency_cm-1": 270, "symmetry": "Bu (⊥ b)", "relative_intensity": 65, "raman_active": false, "kinetic_energy": "O 83%"}, {"frequency_cm-1": 272, "symmetry": "Ag", "relative_intensity": null, "raman_active": true, "kinetic_energy": "O 98%"}, {"frequency_cm-1": 290, "symmetry": "Bu (⊥ b)", "relative_intensity": 36, "raman_active": false, "kinetic_energy": "O 93%"}, {"frequency_cm-1": 322, "symmetry": "Bg", "relative_intensity": null, "raman_active": true, "kinetic_energy": "O 99%"}, {"frequency_cm-1": 333, "symmetry": "Ag", "relative_intensity": null, "raman_active": true, "kinetic_energy": "O 100%"}, {"frequency_cm-1": 363, "symmetry": "Ag", "relative_intensity": null, "raman_active": true, "kinetic_energy": "O 100%"}, {"frequency_cm-1": 416, "symmetry": "Bu (⊥ b)", "relative_intensity": 85, "raman_active": false, "kinetic_energy": "O 96%", "motion": "stretches Bi–O"}, {"frequency_cm-1": 436, "symmetry": "Au (∥ b)", "relative_intensity": 100, "raman_active": false, "kinetic_energy": "O 96%", "motion": "stretches Bi–O"}, {"frequency_cm-1": 466, "symmetry": "Bu (⊥ b)", "relative_intensity": 74, "raman_active": false, "kinetic_energy": "O 97%", "motion": "stretches Bi–O"}, {"frequency_cm-1": 470, "symmetry": "Ag", "relative_intensity": null, "raman_active": true, "kinetic_energy": "O 100%", "motion": "stretches Bi–O"}, {"frequency_cm-1": 500, "symmetry": "Bg", "relative_intensity": null, "raman_active": true, "kinetic_energy": "O 100%", "motion": "stretches Bi–O"}, {"frequency_cm-1": 542, "symmetry": "Ag", "relative_intensity": null, "raman_active": true, "kinetic_energy": "O 100%", "motion": "stretches Bi–O"}]}, "structure": {"cell": {"a": 10.366, "b": 6.044, "c": 6.062, "beta": 124.71}, "sites": [["Sr", "4i", 0.2475, 0, 0.7265], ["Bi", "2a", 0, 0, 0], ["Bi", "2d", 0, 0.5, 0.5], ["O", "4i", 0.264, 0, 0.1539], ["O", "8j", 0.0637, 0.2569, 0.3272]], "relaxed_in": "r²SCAN", "starting_structure": "a calculated one from the Alexandria database"}, "ground_state": {"method": "r²SCAN", "program": "dft", "energy_above_hull_meV_per_atom": 19, "magnetic_order": "none"}, "notes_on_the_results": {"notes": ["The second strongest line, at 416 cm⁻¹, is 85% as strong as the strongest, so a small error could make them change places.", "The Born charges, as means over directions and each element's atoms, are 2.50 for Sr, 5.32 for Bi and −2.61 for O. A line's dipole needn't follow from the mean Born charges, since their principal values run from −4.39 to −1.66 for O.", "The polar mode at 37 cm⁻¹ is so soft that a small error in the forces would move it far.", "The remaining notes are on the crystal's structure and ground state.", "The crystal lies 19 meV per atom above another structure of this formula, a measured one (COD 1008815) in space group P2_1/c.", "At its size, the gap in r²SCAN is typically 20 to 40% too narrow, by our tests, and can be under half the real one."]}, "run_times": {"this_property": ["r²SCAN DFPT Γ-point phonons, permittivity and Born charges with their ground state (10 atoms, 144 k-points, 8×8×8 k-mesh for the density and further k-points of its own for the field's response): 91 s on 16 vCPUs (AMD EPYC).", "r²SCAN DFPT Γ-point phonons with their ground state (10 atoms, 576 k-points): 73 s on 16 vCPUs (AMD EPYC).", "Together these used 44 vCPU-minutes."]}}